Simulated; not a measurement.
{"title": "Selective deposition: binding and first reactions of MoCl₅ [molybdenum pentachloride] on hydroxylated rutile SnO₂(110), with 4.7 terminal OH and 4.7 bridging OH per nm²", "notation": "A star marks what is bound to the surface.", "series": [{"series": "Selective deposition: MoCl₅ [molybdenum pentachloride] on each surface", "what_changes": "the surface"}, {"series": "Selective deposition: each precursor on hydroxylated rutile SnO₂(110), with 4.7 terminal OH and 4.7 bridging OH per nm²", "what_changes": "the precursor"}], "method": {"slab": "The slab was cut from the bulk crystal, with 4 trilayers, of which the lowest 2 are held. Water was split on it, at places that were sought with the learned potential PET-MAD and ranked in r²SCAN+rVV10. Its back has the same ending, which is held too. For this record DFT relaxed all but the 90 held atoms of the slab's 180 (Sn₄₈H₂₄O₁₀₈), in a periodic cell of 11.71 by 11.71 Å at 70° (1.29 nm²) that is 35 Å high.", "dft": "Plane-wave PAW DFT, with a cutoff of 540 eV (around which the plane waves fade out), the Γ point alone, Gaussian smearing of 0.01 eV and a dipole correction. Each gas is one molecule in a box, at the same cutoff. Structures were converged on r²SCAN+rVV10's own forces, to 0.03 eV/Å unless a doubt says otherwise, by our optimiser, in which a learned potential only chooses the next point. Each energy is then a single point with a search for lower electronic states, magnetic ones included. The values in HSE06-D3(BJ), optB88-vdW and rev-vdW-DF2 are such single points on r²SCAN+rVV10's structures, and not those methods' own minima or saddles. ωB97M-V was run only where r²SCAN+rVV10 gives the slab a gap of over 1.2 eV in all the states concerned.", "search_for_poses": "Poses of the whole molecule were proposed by the learned potential PET-MAD-S 1.6.0 and another learned potential, from 208 starts and by brief heating. DFT relaxed 7 of the lowest. The bound state is the lowest that stayed whole, of those and of the reactions' own starts, and a lower one may exist.", "search_for_reactions": "The sorts of reaction were chosen by rule, from the molecule's groups and the face's sites. Each was searched with the potential PET-MAD (PET-MAD-S 1.6, learned from r²SCAN without spin), with D3(BJ) added, from many docked starts at a few sites of each kind and from the lowest poses, by climbing from half-made bonds and by driving them. A second search with a learned potential proposed further paths. DFT followed the likeliest paths of the likeliest sorts, going by their tops and by how firmly their products are held. A product is its own path's, and a lower one may lie at another site. A saddle has a negative curvature in DFT, and was followed down on both sides. No barrier was searched for between the gas, the bound state and a path's own start, unless its outcome or doubts say so. A lower path, or another reaction altogether, may exist.", "warnings": "The optimiser's points go through the program's interface for dynamics, which can warn of a trajectory's energy whenever the search jumps to an unrelated structure. A real change of electronic state at a given structure shows against its single point, and is then listed as a doubt.", "states": "All of these are r²SCAN+rVV10's, unless a key names another method. An atom's number is its place in the cell, and a bonded neighbour is any atom within about 1.3 times the sum of the covalent radii, which at a saddle can be a mere contact. Energies count from the surface before the step, with any arriving gas far away. An imaginary wavenumber is from DFT's curvature along a direction that the optimiser's model gave, so its size is a lower limit. Atoms' moments are Hirshfeld's. A slab's gap and edges are those of the whole thin slab at its k-points, surface states and underside included, so they aren't the material's own. Where a molecule has no bound empty level, its LUMO is a state of its box. The dipole is the whole cell's, and is positive where its positive end is on top. Lists of vibrations hold the other atoms still, and so can give a smaller imaginary one. Positions are those of the molecule and the atoms that hold it, with the vacuum along +z."}, "known_errors": ["This method's transition states missed our check against measurements: r²SCAN+rVV10 put 18 of 19, mostly of small molecules on silicon and metals, lower against the gas than experiments do, and was off by 0.38 eV on average (76% of their mean size, or 3.7 decades in a rate at 250 °C), and rev-vdW-DF2 by 0.30 eV (59%). A second check judged r²SCAN+rVV10's mean errors by pass marks that we fixed beforehand. Its measurements are mostly of small molecules, and its desorptions mostly of weakly bound ones, near 200 K. The 55 free-energy barriers to desorption from metals were 22% off, mostly too high, which passes, but is no better than guessing one value for all (rev-vdW-DF2 was 30% off, mostly too low, and misses). Without Au and Ag r²SCAN+rVV10's error is 32%, which would miss. The 31 on bare oxides and graphite were 18% off, which passes (rev-vdW-DF2 was 29% off, and misses). The 20 prefactors of desorption were 1.5 decades off, mostly too high, which only just passes, but is no better than guessing one value for all. The 16 free-energy barriers to a first reaction on metals were 26% off, mostly too low, which misses (rev-vdW-DF2 was 26% off, mostly too low, and misses). The 14 free-energy barriers to a layer's decomposition on metals were 51% off, mostly too high, which misses, and is no better than guessing one value for all (rev-vdW-DF2 was 50% off, and misses). The worst was four times too high, in a perfect layer that left its fragments no free site, and 3 more layers gave no value. The 10 chances that a precursor reacts at a collision were 4.2 decades off, too high in 8, which misses, and is no better than guessing one value for all (rev-vdW-DF2 was 4.0 decades off, too high in 8, and misses). About half of those references are our estimates from the dose that saturates a face, whereas the calculation is for its best site. The 12 chances that H₂ or CH₄ reacts at a collision with a metal were 1.6 decades off, too high in 12, which passes (rev-vdW-DF2 was 1.0 decades off, too high in 10, and passes). The 43 full layers' densities were 27% off, which misses. On metals the outcome was right for 42 of 43 molecules that react on heating, and 18 of 27 that leave whole, which misses. Another 5 of its slowest cases hadn't ended. No rate was checked for a precursor of Mo, Ru or Hf, on a native oxide, or for any precursor on a layer.", "In r²SCAN+rVV10, 39 bound states moved by 0.02 eV on average (1% of the binding), and by 0.2 eV at most. The tops of 34 fastest reactions moved by 0.11 eV (11% of the barrier): four were lower by 0.1 to 0.5 eV, and three were higher, the worst by 0.8 and 1.2 eV. Once a slower reaction's top fell by 0.5 eV, which made it the fastest. Both searches share their potentials and their rules for sites, so they can miss the same path.", "Outside the rates, energies are electronic ones, extrapolated to no smearing, with no zero-point, thermal or entropy terms and no spin–orbit coupling. They hold for this slab and coverage, and the slab's size wasn't varied for this case.", "The face is one ideal slab, without steps, defects or impurities other than any that its description names, and it carries one such molecule in each cell.", "These are calculated steps on ideal slabs, and no forecast of whether or where a film grows, even where the methods agree. A rule that we built on such steps called 22 of 50 published cases of selective deposition rightly (44%), where always saying “no selectivity” gets 25."], "doubts": ["Binding on this face changes with the number of layers. On the bare slab, split water is bound about 0.1 eV (6%) more weakly than with five or six.", "Some of these results are doubtful; see the notes after them."], "binding": {"value": {"quantity": "adsorption energy, which is negative where it binds. With its sign turned it's the barrier to desorption, if none lies in the way of adsorption", "eV": {"r²SCAN+rVV10": -2.03, "HSE06-D3(BJ)": -2.31, "optB88-vdW": -1.91, "rev-vdW-DF2": -1.68}, "agreement": "The slab's 4 methods with dispersion agree on the sign, and span 0.63 eV, or 31% of r²SCAN+rVV10's value."}, "relaxed_poses_above_the_lowest_in_r²SCAN+rVV10_eV": "0.00, 0.76, 1.41, 1.42, 1.44, 1.44, 1.49. These are the relaxations' own energies, before any search for a lower magnetic state.", "held_by": "1 bond between its Mo and the face's O and 5 hydrogen bonds between its Cl and the face's H", "shortest_distances_Å": {"its Mo to the face's O": 1.79, "its Cl to the face's H": 1.93}, "its_most_stretched_bond": "Mo–Cl, by 10%", "states": {"the surface alone": {"bonded_neighbours_Å": {"O174": "H175 0.97, Sn144 2.02", "H179": "O172 0.97"}, "bader_charges_e": {"O174": -1.24, "H179": 0.59}, "gap_eV": {"r²SCAN+rVV10": 2.29, "HSE06-D3(BJ)": 3.39}, "band_edges_from_the_vacuum_eV": {"r²SCAN+rVV10": {"highest_filled": -7.49, "lowest_empty": -5.2}, "HSE06-D3(BJ)": {"highest_filled": -8.39, "lowest_empty": -5.0}}, "dipole_e_Å": -0.01}, "the free molecule": {"bonded_neighbours_Å": {"Mo181": "Cl186 2.22, Cl185 2.24, Cl182 2.24, Cl184 2.31, Cl183 2.31", "Cl183": "Mo181 2.31"}, "bader_charges_e": {"Mo181": 2.08, "Cl183": -0.46}, "moments_muB": {"molecule": 1.0, "Mo181": 0.79}, "homo_lumo_gap_eV": {"r²SCAN+rVV10": 0.49, "HSE06-D3(BJ)": 1.66}}, "the bound molecule": {"bonded_neighbours_Å": {"O174": "Mo181 1.79, Sn144 2.04", "H179": "O172 1.01", "Mo181": "O174 1.79, Cl186 2.29, Cl182 2.35, Cl184 2.37, Cl183 2.44, Cl185 2.46", "Cl183": "Mo181 2.44"}, "bader_charges_e": {"O174": -1.03, "H179": 0.64, "Mo181": 2.28, "Cl183": -0.58, "sum over the atoms from the gas": -0.47}, "moments_muB": {"cell": 1.0, "Mo181": 0.82}, "gap_eV": {"r²SCAN+rVV10": 0.12, "HSE06-D3(BJ)": 1.17}, "dipole_e_Å": -1.0}}, "vibrations": {"method": "r²SCAN+rVV10, harmonic, with imaginary wavenumbers written as negative", "moving_atoms": "H3Cl5MoO2", "zero_point_energy_less_the_reactants_eV": 0.0, "wavenumbers_per_cm": [3295, 3167, 2866, 1587, 980, 910, 846, 770, 709, 571, 452, 390, 327, 320, 305, 301, 277, 253, 241, 219, 213, 174, 167, 158, 133, 131, 123, 104, 70, 62, 50, 49, 39]}, "positions_Å": "Sn144 5.91 8.28 18.51; O172 2.92 6.41 20.54; O174 5.73 8.50 20.53; H179 3.68 6.29 21.20; Mo181 5.65 8.58 22.31; Cl182 7.98 8.25 22.46; Cl183 5.25 6.17 22.30; Cl184 5.91 10.94 22.35; Cl185 3.24 9.04 22.20; Cl186 5.44 8.49 24.59"}, "reactions": [{"sort": "exchange of its Cl with the face's O–H", "equation": "O–H* + MoCl₅ → O–MoCl₄* + HCl", "reacting_bonds": {"where_the_path's_search_began": "at an OH bonded to one Sn, with the proton of a neighbour, an OH bonded to one Sn", "bonds_to_form": ["H179–Cl183", "Mo181–O174"], "bonds_to_break": ["O172–H179"], "bonds_free_to_break_or_stay": ["Mo181–Cl183"]}, "outcome": "One saddle was found on the path. At the path's start a proton had already moved. Driven back in DFT, that crossed a saddle at about -1.20 eV in r²SCAN+rVV10, which isn't clearly above the rest of the path.", "doubts": ["Some of these results are doubtful; see the notes after them."], "values": [{"quantity": "barrier, from the bound molecule to the highest saddle", "eV": {"r²SCAN+rVV10": 0.84, "HSE06-D3(BJ)": 0.79, "optB88-vdW": 0.76, "rev-vdW-DF2": 0.77}, "agreement": "The slab's 4 methods with dispersion span 0.08 eV, or 10% of r²SCAN+rVV10's value."}, {"quantity": "energy of the highest saddle, from the reactants apart", "eV": {"r²SCAN+rVV10": -1.19, "HSE06-D3(BJ)": -1.52, "optB88-vdW": -1.15, "rev-vdW-DF2": -0.91}, "agreement": "The slab's 4 methods with dispersion agree on the sign, and span 0.61 eV, or 51% of r²SCAN+rVV10's value."}, {"quantity": "reaction energy with all the products on the surface, from the reactants apart", "eV": {"r²SCAN+rVV10": -1.3, "HSE06-D3(BJ)": -1.65, "optB88-vdW": -1.3, "rev-vdW-DF2": -1.06}, "agreement": "The slab's 4 methods with dispersion agree on the sign, and span 0.59 eV, or 45% of r²SCAN+rVV10's value."}, {"quantity": "reaction energy with the by-product in the gas, from the reactants apart", "eV": {"r²SCAN+rVV10": -0.99, "HSE06-D3(BJ)": -1.33, "optB88-vdW": -0.95, "rev-vdW-DF2": -0.78}, "agreement": "The slab's 4 methods with dispersion agree on the sign, and span 0.55 eV, or 56% of r²SCAN+rVV10's value."}, {"quantity": "desorption energy of the by-product, which includes the surface's relaxation afterwards, with no barrier searched for", "eV": {"r²SCAN+rVV10": 0.3, "HSE06-D3(BJ)": 0.32, "optB88-vdW": 0.35, "rev-vdW-DF2": 0.28}, "agreement": "The slab's 4 methods with dispersion agree on the sign, and span 0.07 eV, or 23% of r²SCAN+rVV10's value."}], "notes": ["Where two minima follow each other on the path, the saddle between them wasn't located. They can differ in conformation or in bonding."], "states": [{"state": "the path's start", "is": "a minimum", "energy_eV": -1.94, "lengths_Å": {"H179–Cl183": 2.07, "Mo181–O174": 1.78, "O172–H179": 0.99, "Mo181–Cl183": 2.4}, "other_bonds_since_the_reactants": "O172–H175 formed, and O174–H175 parted"}, {"state": "intermediate 1", "is": "a minimum", "energy_eV": -2.03, "lengths_Å": {"H179–Cl183": 1.93, "Mo181–O174": 1.79, "O172–H179": 1.01, "Mo181–Cl183": 2.44}, "bonded_neighbours_Å": {"O172": "H175 1.00, H179 1.01, Sn142 2.11", "O174": "Mo181 1.79, Sn144 2.04", "H179": "O172 1.01", "Mo181": "O174 1.79, Cl182 2.29, Cl185 2.35, Cl184 2.38, Cl183 2.44, Cl186 2.46", "Cl183": "Mo181 2.44"}, "bader_charges_e": {"O172": -1.27, "O174": -1.03, "H179": 0.64, "Mo181": 2.28, "Cl183": -0.58}, "moments_muB": {"cell": 1.0, "Mo181": 0.82}, "gap_eV": {"r²SCAN+rVV10": 0.1, "HSE06-D3(BJ)": 1.15}, "dipole_e_Å": -1.01, "other_bonds_since_the_reactants": "O172–H175 formed, and O174–H175 parted"}, {"state": "the saddle", "is": "a saddle", "energy_eV": -1.19, "lengths_Å": {"H179–Cl183": 1.33, "Mo181–O174": 1.74, "O172–H179": 1.64, "Mo181–Cl183": 3.98}, "angles_deg": {"O172–H179–Cl183": 173, "Mo181–Cl183–H179": 67, "Cl183–Mo181–O174": 73}, "imaginary_wavenumber_per_cm": 39, "bonded_neighbours_Å": {"O172": "H175 0.98, Sn142 2.02", "O174": "Mo181 1.74, Sn144 2.15", "H179": "Cl183 1.33", "Mo181": "O174 1.74, Cl182 2.25, Cl184 2.27, Cl185 2.35, Cl186 2.40", "Cl183": "H179 1.33"}, "bader_charges_e": {"O172": -1.23, "O174": -0.98, "H179": 0.41, "Mo181": 2.23, "Cl183": -0.46}, "moments_muB": {"cell": 1.0, "Mo181": 0.8}, "gap_eV": {"r²SCAN+rVV10": 0.57, "HSE06-D3(BJ)": 1.65}, "dipole_e_Å": -0.71, "other_bonds_since_the_reactants": "O172–H175 formed, and O174–H175 parted"}, {"state": "intermediate 2", "is": "a minimum", "energy_eV": -1.3, "lengths_Å": {"H179–Cl183": 1.29, "Mo181–O174": 1.72, "O172–H179": 2.13, "Mo181–Cl183": 5.3}, "other_bonds_since_the_reactants": "O172–H175 formed, and O174–H175 parted"}, {"state": "the path's end", "is": "a minimum", "energy_eV": -1.3, "lengths_Å": {"H179–Cl183": 1.29, "Mo181–O174": 1.72, "O172–H179": 3.28, "Mo181–Cl183": 5.34}, "bonded_neighbours_Å": {"O172": "H175 0.97, Sn142 1.99", "O174": "Mo181 1.72, Sn144 2.12", "H179": "Cl183 1.29", "Mo181": "O174 1.72, Cl182 2.26, Cl184 2.30, Cl185 2.34, Cl186 2.37", "Cl183": "H179 1.29"}, "bader_charges_e": {"O172": -1.23, "O174": -0.97, "H179": 0.34, "Mo181": 2.23, "Cl183": -0.34}, "moments_muB": {"cell": 1.0, "Mo181": 0.8}, "gap_eV": {"r²SCAN+rVV10": 0.4, "HSE06-D3(BJ)": 1.49}, "dipole_e_Å": -0.69, "other_bonds_since_the_reactants": "O172–H175 formed, and O174–H175 parted"}, {"state": "the surface after the step", "is": "a minimum", "lengths_Å": {"Mo181–O174": 1.72}, "bonded_neighbours_Å": {"O172": "H175 0.97, Sn142 2.00", "O174": "Mo181 1.72, Sn144 2.13", "Mo181": "O174 1.72, Cl182 2.27, Cl184 2.30, Cl185 2.34, Cl186 2.37"}, "bader_charges_e": {"O172": -1.22, "O174": -0.97, "Mo181": 2.23}, "moments_muB": {"cell": 1.0, "Mo181": 0.8}, "gap_eV": {"r²SCAN+rVV10": 0.45, "HSE06-D3(BJ)": 1.54}, "band_edges_from_the_vacuum_eV": {"r²SCAN+rVV10": {"highest_filled": -6.51, "lowest_empty": -6.06}, "HSE06-D3(BJ)": {"highest_filled": -7.41, "lowest_empty": -5.86}}, "dipole_e_Å": -0.62, "other_bonds_since_the_reactants": "O172–H175 formed, and O174–H175 parted"}, {"state": "the leaving gas", "is": "a molecule of HCl", "lengths_Å": {"H179–Cl183": 1.28}, "bonded_neighbours_Å": {"H179": "Cl183 1.28", "Cl183": "H179 1.28"}, "bader_charges_e": {"H179": 0.29, "Cl183": -0.29}, "homo_lumo_gap_eV": {"r²SCAN+rVV10": 7.77, "HSE06-D3(BJ)": 8.29}}], "vibrations_at_its_top": {"method": "r²SCAN+rVV10, harmonic, with imaginary wavenumbers written as negative", "moving_atoms": "H4Cl5MoO2", "zero_point_energy_less_the_reactants_eV": -0.09, "wavenumbers_per_cm": [3523, 3452, 3235, 2199, 1082, 901, 889, 882, 874, 668, 635, 604, 541, 502, 426, 398, 337, 308, 288, 256, 224, 212, 190, 186, 179, 153, 126, 103, 93, 82, 77, 59, 50, 47, 31, -39]}, "positions_Å": {"the saddle": "Sn142 3.28 6.45 18.53; Sn144 5.92 8.27 18.51; O172 2.92 6.70 20.50; O174 5.78 8.40 20.66; H175 2.15 6.13 20.72; H179 3.94 5.90 21.52; Mo181 5.83 8.95 22.31; Cl182 5.45 7.84 24.23; Cl183 4.65 5.14 22.35; Cl184 6.24 11.16 22.61; Cl185 8.11 8.47 22.57; Cl186 3.50 9.54 22.32", "the surface after the step": "Sn142 3.28 6.47 18.53; Sn144 5.91 8.28 18.45; O172 2.95 6.90 20.46; O174 5.74 8.46 20.56; H175 2.39 6.22 20.87; Mo181 5.73 8.78 22.25; Cl182 5.16 7.03 23.58; Cl184 6.26 10.95 22.79; Cl185 7.98 8.26 22.64; Cl186 3.49 9.53 22.43"}, "notes_on_the_results": {"doubts": ["By the path's start, O174–H175 parted too. The energies include that.", "At the saddle none of the step's own bonds is clearly forming or breaking: each is either well beyond a bond's length or little changed by the unstable mode, in which Cl183 moves most. So it's either a very loose saddle or that of another motion on the way, such as a group's turning. Values that rest on it are this path's, and a better path may lie lower."]}}], "rates": {"about": "Rates are by transition-state theory, from each named method's energies on r²SCAN+rVV10's structures, with a value for each temperature. The spread is the range of the methods' logarithms. rev-vdW-DF2 and optB88-vdW are close kin, so their agreement shows little. Gases are ideal, with their translation, rigid rotation, symmetry number and spin. Calculated vibrations are r²SCAN+rVV10's harmonic ones, of the whole molecule and of the surface's light atoms that it engages. A small imaginary one counts as real, and any under 50 cm⁻¹ is raised to that. Every site is taken to cover 0.2 nm², to match the calculated one, to ignore its neighbours and to trap each molecule that strikes it while it's empty. Desorption follows from that by detailed balance. “At once” marks a constant over kT/h, about 10¹³ s⁻¹, where this theory fails and no spread is given. A reaction's rate is how fast an unreacted site is converted for good, if that were its only reaction. A product can fall back until its by-product leaves, or until a further step uses it up, which is assumed to take a second. Only the time that a site spends unreacted is counted, so a rate can exceed that step's. The rate includes the wait for a molecule, so it can't exceed the collisions, and methods that all reach that limit may still differ on the barrier. Tunnelling, other conformers and a weakly bound molecule's free gliding are left out, so the spread isn't the whole error. These are single steps on an ideal face, and not rates of growth.", "celsius": [150, 250, 350, 450], "gas_pressure_Pa": 10, "log10_collisions_with_a_site_per_second": [4.2, 4.1, 4.1, 4.1], "the_whole_molecule": {"vibrations": "calculated", "entropy_of_adsorption_J_per_mol_K_at_250_C_and_1_bar": -192, "desorption": {"log10_prefactor_per_second_at_250_C": 18.0, "arrhenius_activation_energy_eV_at_250_C": {"r²SCAN+rVV10": 1.95, "rev-vdW-DF2": 1.6, "optB88-vdW": 1.83, "HSE06-D3(BJ)": 2.23}, "log10_rate_constant_per_second": {"r²SCAN+rVV10": [-5.3, -0.8, 2.2, 4.3], "rev-vdW-DF2": [-1.1, 2.5, 5.0, 6.8], "optB88-vdW": [-3.9, 0.3, 3.1, 5.2], "HSE06-D3(BJ)": [-8.7, -3.6, -0.1, 2.4], "spread": [7.6, 6.1, 5.1, 4.4]}}, "log10_share_of_sites_taken_if_it_did_not_react": {"r²SCAN+rVV10": [0.0, 0.0, 0.0, -0.4], "rev-vdW-DF2": [0.0, 0.0, -0.9, -2.7], "optB88-vdW": [0.0, 0.0, 0.0, -1.1], "HSE06-D3(BJ)": [0.0, 0.0, 0.0, 0.0], "spread": [0.0, 0.0, 0.9, 2.7]}}, "reactions": [{"equation": "O–H* + MoCl₅ → O–MoCl₄* + HCl", "vibrations": "calculated", "over_its_transition_state_from_the_bound_molecule": {"log10_prefactor_per_second_at_250_C": 13.3, "arrhenius_activation_energy_eV_at_250_C": {"r²SCAN+rVV10": 0.77, "rev-vdW-DF2": 0.7, "optB88-vdW": 0.69, "HSE06-D3(BJ)": 0.72}, "log10_rate_constant_per_second": {"r²SCAN+rVV10": [4.1, 5.9, 7.0, 7.9], "rev-vdW-DF2": [4.9, 6.5, 7.6, 8.4], "optB88-vdW": [5.0, 6.6, 7.6, 8.4], "HSE06-D3(BJ)": [4.7, 6.3, 7.5, 8.3], "spread": [0.9, 0.7, 0.6, 0.5]}}, "log10_reverse_rate_constant_per_second": {"r²SCAN+rVV10": [9.9, 10.2, 10.3, 10.4], "rev-vdW-DF2": [9.4, 9.8, 10.0, 10.1], "optB88-vdW": [9.4, 9.7, 9.9, 10.1], "HSE06-D3(BJ)": [9.7, 10.0, 10.1, 10.3], "spread": [0.5, 0.5, 0.4, 0.3]}, "desorption_of_its_by_product": {"log10_prefactor_per_second_at_250_C": 14.5, "arrhenius_activation_energy_eV_at_250_C": {"r²SCAN+rVV10": 0.23, "rev-vdW-DF2": 0.21, "optB88-vdW": 0.28, "HSE06-D3(BJ)": 0.25}, "log10_rate_constant_per_second": {"r²SCAN+rVV10": [11.7, 12.3, 12.6, 12.9], "rev-vdW-DF2": [12.0, 12.5, 12.8, 13.0], "optB88-vdW": [11.2, 11.8, 12.3, 12.5], "HSE06-D3(BJ)": [11.6, 12.2, 12.5, 12.8], "spread": [0.8, 0.7, 0.5, 0.5]}}, "log10_chance_that_a_colliding_molecule_reacts_before_it_leaves": {"r²SCAN+rVV10": [0.0, 0.0, 0.0, 0.0], "rev-vdW-DF2": [0.0, 0.0, 0.0, 0.0], "optB88-vdW": [0.0, 0.0, 0.0, 0.0], "HSE06-D3(BJ)": [0.0, 0.0, 0.0, 0.0], "spread": [0.0, 0.0, 0.0, 0.0]}, "log10_rate_per_site_per_second": {"r²SCAN+rVV10": [3.8, 4.1, 4.1, 4.1], "rev-vdW-DF2": [4.1, 4.1, 4.1, 4.1], "optB88-vdW": [4.1, 4.1, 4.1, 4.1], "HSE06-D3(BJ)": [4.1, 4.1, 4.1, 4.1], "spread": [0.3, 0.0, 0.0, 0.0]}}]}, "notes_on_the_results": {"doubts": ["One of the face's protons moved to, or well towards, another atom under the bound molecule. The binding includes that, and no barrier to it was searched for."]}, "run_times": ["placing of the adsorbate's starts, by geometry alone: 3 s on 4 vCPUs (AMD EPYC).", "relaxations with a learned potential, and not DFT, 2 runs (186 atoms): 2 to 28 s each on one shared H100.", "anneals by molecular dynamics, and relaxations with a learned potential, and not DFT, 2 runs (184 to 186 atoms): 51 to 58 s each on one shared H100.", "search for poses with the learned potential PET-MAD-S 1.6.0 and D3 (186 atoms): 1,247 s on 16 vCPUs (Intel Xeon).", "r²SCAN+rVV10 relaxation, with the learned potential PET-MAD choosing the steps, 12 runs (180 to 186 atoms): 171 to 1,187 s each on 16 vCPUs (AMD EPYC, Intel Xeon).", "r²SCAN+rVV10 single point, with a search for lower electronic states, 12 runs (180 to 186 atoms): 88 to 841 s each on 16 vCPUs (AMD EPYC, Intel Xeon).", "r²SCAN+rVV10 relaxation of a molecule in the DFT code, with the learned potential PET-MAD choosing the steps, 2 runs (2 to 6 atoms): 32 to 104 s each on 8 vCPUs (AMD EPYC, Intel Xeon).", "r²SCAN+rVV10 single point of a molecule in the DFT code, with a search for lower electronic states, 2 runs (2 to 6 atoms): 28 to 59 s each on 8 vCPUs (AMD EPYC, Intel Xeon).", "search for the step's paths with the learned potential PET-MAD and D3(BJ) (186 atoms): 7,759 s on 16 vCPUs (Intel Xeon).", "first guesses at the step's saddles with the learned potential PET-MAD and D3(BJ) (186 atoms): 528 s on 16 vCPUs (Intel Xeon).", "searches for saddles and their ends with a learned potential, and not DFT, 3 runs (186 atoms): 32 to 242 s each on one shared H100.", "turning groups about their bonds, with no energies: 3 s on 4 vCPUs (AMD EPYC).", "checks of the proposed structures with the learned potential PET-MAD and D3(BJ) (186 atoms): 855 s on 8 vCPUs (Intel Xeon).", "r²SCAN+rVV10 search for saddles and their ends in the DFT code, with the learned potential PET-MAD choosing the steps (186 atoms): 5,507 s on 32 vCPUs (AMD EPYC).", "rev-vdW-DF2 single point of a molecule in the DFT code, with a search for lower electronic states, 2 runs (2 to 6 atoms): 17 to 35 s each on 8 vCPUs (AMD EPYC).", "optB88-vdW single point of a molecule in the DFT code, with a search for lower electronic states, 2 runs (2 to 6 atoms): 16 to 36 s each on 8 vCPUs (AMD EPYC).", "HSE06-D3(BJ) single point of a molecule in the DFT code, with a search for lower electronic states (6 atoms): 16 s on one H200.", "HSE06-D3(BJ) single point of a molecule in the DFT code, with a search for lower electronic states (2 atoms): 17 s on 8 vCPUs (AMD EPYC).", "rev-vdW-DF2 single point, with a search for lower electronic states, 2 runs (180 to 186 atoms): 228 to 301 s each on 16 vCPUs (Intel Xeon).", "optB88-vdW single point, with a search for lower electronic states, 2 runs (180 to 186 atoms): 222 to 711 s each on 16 vCPUs (Intel Xeon).", "HSE06-D3(BJ) single point, with a search for lower electronic states (180 atoms): 706 s on 16 vCPUs (Intel Xeon).", "rev-vdW-DF2 single points on 4 structures in the DFT code, with a search for lower electronic states (186 atoms): 855 s on 16 vCPUs (AMD EPYC).", "optB88-vdW single points on 4 structures in the DFT code, with a search for lower electronic states (186 atoms): 2,493 s on 16 vCPUs (Intel Xeon).", "HSE06-D3(BJ) single points on 4 structures in the DFT code, with a search for lower electronic states (186 atoms): 1,625 s on 32 vCPUs (AMD EPYC).", "r²SCAN+rVV10 force constants by finite differences in the DFT code, 8 runs (180 to 186 atoms): 707 to 8,647 s each on 16 vCPUs (AMD EPYC, Intel Xeon).", "r²SCAN+rVV10 force constants by finite differences in the DFT code, 2 runs (2 to 6 atoms): 40 to 446 s each on 8 vCPUs (AMD EPYC).", "HSE06-D3(BJ) single point, with a search for lower electronic states (186 atoms): 464 s on 32 vCPUs (AMD EPYC).", "r²SCAN+rVV10 search for saddles and their ends in the DFT code, with the learned potential PET-MAD choosing the steps, 2 runs (186 atoms): 3,812 to 7,093 s each on 16 vCPUs (Intel Xeon)."]}